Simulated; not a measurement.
{"formula": "Mg5Au4Ga4", "space_group": "I4/m", "property": "Bader charges", "method": {"name": "r²SCAN, with Bader's analysis of the density", "program": "our DFT code", "known_error": "In our tests on over 100 crystals, our DFT code's and VASP's mean charges of an element differed by 0.01 e in the median, and by about 0.3 e at most, in perchlorates, where our DFT code's match a calculation with all the electrons."}, "notes": ["Sites are numbered by element in the order of the structure's list, and are given only where an element's atoms differ by 0.05 e or more.", "A Bader charge is not an oxidation state: in a salt it's usually smaller, and in an alloy it also counts how the atoms share the space.", "Our own script averages the atoms' charges, and gives any maximum of the density on a bond between two like atoms of a non-metal or metalloid to those atoms.", "Electrons between the atoms, as in an electride, count as an atom's unless the density has a maximum there.", "The values leave out spin–orbit coupling."], "values": {"mean_charges_e": {"Mg": 1.57, "Au": -2.08, "Ga": 0.12}, "charges_of_unlike_sites_e": {"Mg1": 1.52, "Mg2": 1.58}, "mean_basin_volumes_Å3": {"Mg": 6.9, "Au": 34.7, "Ga": 17.1}}, "structure": {"cell": {"a": 11.004, "c": 3.991}, "sites": [["Mg", "2a", 0, 0, 0], ["Mg", "8h", 0.2964, 0.3693, 0], ["Au", "8h", 0.0626, 0.2377, 0], ["Ga", "8h", 0.1043, 0.5839, 0]], "relaxed_in": "r²SCAN", "starting_structure": "a calculated one from the Alexandria database"}, "ground_state": {"method": "r²SCAN", "program": "our DFT code", "energy_above_hull_meV_per_atom": 78, "magnetic_order": "none"}, "run_times": {"this_property": ["Our DFT code, r²SCAN single point with Bader charges (13 atoms, 375 k-points): 13 s on 16 vCPUs (Intel Xeon)."]}}